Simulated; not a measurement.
{"formula": "C20H14O10Zn", "space_group": "P-1", "property": "refractive index and optical absorption", "method": {"name": "r²SCAN+rVV10 by independent particles, moved to HSE06's gap, without excitons, local fields, phonons or spin–orbit coupling", "program": "dft", "known_error": "In our tests on three crystals of molecules or rare-gas atoms the refractive index was 6 to 9% too high, partly because their relaxed cells are denser than the measured ones."}, "notes": ["Local fields, which are strong in a molecule or a molecular ion, would lower the index most along its bonds, and can halve the birefringence, though they hardly changed a carbonate's.", "The onsets rest on HSE06's gap, which is too narrow in such crystals, and leave out excitons, which lower a real edge and so take back much of that error, or reverse it. In our two tests, that gap lay 0.3 and 0.4 eV above the measured edge of absorption.", "Coordinates of k are in the reciprocal axes of the conventional cell.", "The remaining notes are on the crystal's structure and ground state.", "In a crystal of molecules, the gap in r²SCAN+rVV10 was typically 35 to 45% narrower than by G₀W₀ in our tests."], "values": {"refractive_index_at_long_wavelengths": 1.87, "electronic_permittivity": 3.51, "refractive_index_at_589_nm": 1.96, "refractive_index_at_589_nm_by_polarisation": {"at 10° from b": 1.57, "at 29° from a": 1.93, "at 26° from c": 2.32}, "birefringence_at_long_wavelengths": 0.606, "birefringence_at_589_nm": 0.751, "abbe_number": 11, "onset_of_direct_absorption_at_1_per_μm_eV": 3.52, "onset_above_band_gap_eV": 0.02, "onset_of_direct_absorption_at_10_per_μm_eV": 3.54, "direct_absorption_at_589_nm_per_μm": 0, "efficiency_of_an_ideal_solar_cell_0.5_μm_thick_by_direct_absorption_percent": 1.2}, "structure": {"cell": {"a": 6.54, "b": 6.691, "c": 10.324, "alpha": 84.52, "beta": 89.52, "gamma": 66.65}, "sites": [["Zn", "1a", 0, 0, 0], ["H", "2i", 0.1312, 0.3079, 0.9283], ["H", "2i", 0.0873, 0.3116, 0.4592], ["H", "2i", 0.129, 0.5893, 0.0724], ["H", "2i", 0.1597, 0.3147, 0.6961], ["H", "2i", 0.156, 0.8059, 0.3794], ["H", "2i", 0.2258, 0.2928, 0.2323], ["H", "2i", 0.461, 0.7483, 0.225], ["C", "2i", 0.2197, 0.8127, 0.7597], ["C", "2i", 0.2502, 0.2892, 0.4963], ["C", "2i", 0.2914, 0.2903, 0.627], ["C", "2i", 0.3223, 0.7767, 0.4138], ["C", "2i", 0.3664, 0.7756, 0.5451], ["C", "2i", 0.3895, 0.2651, 0.2713], ["C", "2i", 0.4213, 0.258, 0.4074], ["C", "2i", 0.4397, 0.7647, 0.8117], ["C", "2i", 0.484, 0.7534, 0.9551], ["C", "2i", 0.4946, 0.7433, 0.3283], ["O", "2i", -0.0008, 0.2859, 0.8989], ["O", "2i", 0.0472, 0.8537, 0.8198], ["O", "2i", 0.1952, 0.811, 0.6282], ["O", "2i", 0.3245, 0.3732, 0.0017], ["O", "2i", 0.334, 0.8715, 0.0249]], "relaxed_in": "r²SCAN+rVV10", "starting_structure": "a measured one from the Crystallography Open Database"}, "ground_state": {"method": "r²SCAN+rVV10", "program": "dft", "energy_above_hull_meV_per_atom": 190, "magnetic_order": "none"}, "notes_on_the_results": {"notes": ["Every transition is moved up by 0.80 eV, which makes the least direct gap 3.52 eV, as in HSE06. That is also its band gap, to within 0.02 eV.", "The transition across r²SCAN+rVV10's least direct gap, at the zone-boundary point k = (0.5, 0.5, 0), is weak: its Kane energy 2|p|²/m is 0.43 eV, as a mean over polarisations. The first transition at that point whose mean Kane energy is 1 eV or more lies 0.17 eV higher. But absorption is strong just above that gap, so the transition across the least direct gap doesn't describe the edge.", "Some polarisation reaches 1 per μm at 3.52 eV, and at 4.08 eV all of them do, a spread of 0.57 eV. The first polarisation lies at 20° from c and the last at 19° from b, 66° apart.", "Up to 11 eV, the mean ε₂, smoothed by 0.1 eV, has 6 peaks, of which the lowest in energy and the most prominent are 5.3 at 3.7 eV, 4.4 at 4.4 eV, 4.9 at 5.6 eV and 3.8 at 6.2 eV."]}, "run_times": {"this_property": ["HSE06 single point with band energies (45 atoms, 24 k-points, bands at 5 k-points): 47 s on 16 vCPUs (Intel Xeon).", "r²SCAN+rVV10 single point with independent-particle optics (45 atoms, 48 k-points, 24-point k-mesh for the optics, 187 bands, k·p interpolation between the k-points): 57 s on 16 vCPUs (Intel Xeon).", "r²SCAN+rVV10 single point with independent-particle optics (45 atoms, 48 k-points, 1 k-point for the optics, 62 empty bands): 39 s on 16 vCPUs (Intel Xeon).", "Together these used 38 vCPU-minutes."]}}